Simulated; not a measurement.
{"formula": "LaCuS2", "space_group": "Pnma", "property": "orbital make-up of the electronic states", "method": {"name": "r²SCAN, with Löwdin's projections of the states", "program": "our DFT code", "known_error": "In our tests on 61 crystals, our DFT code and VASP agreed within 0.05 eV on a centre and 1 point on a share nine times in ten, but another choice of orbitals often changes a share by 10 to 60% of itself, and typically moves a centre by 0.1 eV, or by 0.3 for an early metal's d and 0.7 for a metal's p."}, "notes": ["Our DFT code projects the states on free atoms' orbitals, made orthogonal by Löwdin's method, and our own script averages over energy, so counts and shares are approximate.", "A shell's centre is the mean energy of the middle 80% of its filled states, over all its element's atoms, and its marks are the means around their 10% and 90% points. Its count includes its share of the bonds, so a formally empty shell has one too.", "Energies are from the valence-band top, and states are counted down to −12 eV, or −17 for La 5d and S 3p. A shell may have gaps between its marks, so its centre is a mean and needn't be a level. Weight in a distant band can pull a mark far out, and the centre too.", "The shares of the highest filled and the lowest empty state are means over any states that are degenerate with them. Those within 0.3 eV can differ, since a flatter band nearby can outweigh that state.", "The rest of the states lies in shells that aren't named, such as most elements' outer s, or in no orbital, as between the atoms. Most metals' empty p shells aren't projected on, so their neighbours' counts and shares take in part of that weight.", "The d shell of La is wide enough to take in part of the neighbours' states, so its weight in the filled states can be too high.", "The f shell of La is empty in the free atom, so its count is mixed in from other states, and its weight in the filled states depends much on the projection.", "r²SCAN puts the empty f levels of La too low, so their share of the lowest empty states can be too high.", "The remaining notes are on the crystal's structure and ground state.", "r²SCAN puts Cu's and Ag's filled d levels too high, so such a compound's gap is typically 0.6 to 1.1 eV too narrow, and can close."], "caution": "The crystal's structure or ground state is in some doubt; see the notes after the results.", "values": {"filled_shells": {"La 5d": {"electrons_per_atom": 1.8, "centre_eV": null, "lower_mark_eV": null, "upper_mark_eV": -0.8}, "La 4f": {"electrons_per_atom": 0.2, "centre_eV": -1.62, "lower_mark_eV": -4.4, "upper_mark_eV": -0.3}, "Cu 3d": {"electrons_per_atom": 9.7, "centre_eV": -1.63, "lower_mark_eV": -3.4, "upper_mark_eV": -0.4}, "S 3p": {"electrons_per_atom": 4.8, "centre_eV": -2.88, "lower_mark_eV": -4.6, "upper_mark_eV": -0.6}}, "shares_within_0.3_eV_of_the_valence_band_top_percent": {"Cu 3d": 51, "S 3p": 38, "La 5d": 5, "La 4f": 3, "the rest": 3}, "shares_within_0.3_eV_of_the_conduction_band_bottom_percent": {"La 5d": 58, "La 4f": 12, "S 3p": 10, "Cu 3d": 7, "the rest": 13}, "shares_of_the_highest_filled_state_percent": {"Cu 3d": 49, "S 3p": 43, "La 4f": 4, "La 5d": 2, "the rest": 1}, "shares_of_the_lowest_empty_state_percent": {"La 5d": 58, "S 3p": 11, "Cu 3d": 9, "La 4f": 7, "the rest": 16}}, "structure": {"cell": {"a": 14.406, "b": 4.114, "c": 6.318}, "sites": [["La", "4c", 0.1359, 0.25, 0.0162], ["Cu", "4c", 0.459, 0.25, 0.1266], ["S", "4c", 0.3076, 0.25, 0.242], ["S", "4c", 0.468, 0.25, 0.7546]], "relaxed_in": "r²SCAN", "starting_structure": "a guess, made by putting other elements into another crystal's structure, and relaxing or resizing it with learned potentials"}, "ground_state": {"method": "r²SCAN", "program": "our DFT code", "energy_above_hull_meV_per_atom": 78, "magnetic_order": "none"}, "notes_on_the_results": {"notes": ["Part of La 5d lies far down, among the s bands, which pull its lower mark down to −12.0 eV, and can pull its centre too, which comes out at −3.74 eV, so neither is given as a value.", "The remaining notes are on the crystal's structure and ground state.", "The crystal lies 78 meV per atom above another structure of this formula, one from our own calculations in space group Pnma too but with its atoms arranged differently.", "Another structure of this formula, a measured one (COD 2107253) in space group P2_1/c, lies 66 meV per atom below the crystal."]}, "run_times": {"this_property": ["Our DFT code, r²SCAN single point with density of states (16 atoms, 72 k-points, 504-point k-mesh for the density of states): 33 s on 16 vCPUs (AMD EPYC)."]}}